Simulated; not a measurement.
{"series": "Crystals of M2(NMe2)4(Me)2 (NMe2 is C[N-]C; Me is [CH3-])", "what_changes": "the metal M, or the crystal's form", "about": "These values are gathered from the members' own records, and the series may have further members that aren't given here. A pair of members is compared in the methods that have both. The methods disagree on it if two put it in opposite orders, each by more than any stated margin, and it's otherwise too close to tell if one is within that margin. Signs are counted likewise. A percentage is null where the mean size is within the margin. Agreement between methods doesn't show that they're right.", "quantities": [{"quantity": "the static energy of sublimation, in kJ/mol", "methods_and_checks": ["Plane-wave PAW DFT in VASP 6.6.1, at 520 eV, without spin–orbit coupling. rev-vdW-DF2 relaxed the crystal, with its cell and in its starting symmetry unless a mode at Γ proved clearly unstable, and the free molecule. r²SCAN-D4, r²SCAN+rVV10 and, in all but the dearest crystals, PBE0-D4 are single points on those structures. The compound is taken to stay this crystal and to evaporate whole: melting, other crystal forms, the loss of a ligand and decomposition weren't calculated, so a value doesn't show that it can be sublimed. In a check against measurements, rev-vdW-DF2 met our marks for enthalpies and temperatures, but missed our mark for changes between like compounds. They're mostly halides, carbonyls, cyclopentadienyls and β-diketonates, with no amide or alkoxide. Some vibrations, single points and gases' shapes were redone after its first scores. On 69 measured crystals the enthalpy's mean error was 13% in rev-vdW-DF2, 13% in r²SCAN-D4, 19% in r²SCAN+rVV10 and 11% in PBE0-D4, with biases of +8%, +3%, +17% and +3%. Part of that is the measurements', as two of one compound differ by 13% on average, in the 39 that have several. In rev-vdW-DF2 the change between 92 like pairs was off by 14 kJ/mol (81% of its mean size), with the right sign in 40 of the 53 changes of 10 kJ/mol or more. On 29, the kelvins at which a measured pressure is reached were off by 8%, 12%, 8% and 12%, in that order of methods, and the pressures by a mean 1.0, 1.6, 1.0 and 1.7 powers of ten. For the 16 metal-organics, hypothetical packings included, log10 of the calculated pressure over the measured one averaged +1.2, +1.9, +0.1 and +2.4, and 9 M(acac)3's entropies of sublimation were 12 to 20% too high, which r²SCAN+rVV10's high enthalpies offset. Hypothetical packings were off by 24% in 25 enthalpies and 15% in 6 temperatures, in rev-vdW-DF2. The worst temperature, ZrBr4's, was off by -44%."], "members": [{"member": "Al2(NMe2)4(Me)2 in P2_1/c, hypothetical, packed as its analogue in COD 4320545", "rev-vdW-DF2": 106.4, "r²SCAN-D4": 96.8, "r²SCAN+rVV10": 109.8, "PBE0-D4": 89.0}, {"member": "Ga2(NMe2)4(Me)2 in P2_1/c, COD 4320545", "rev-vdW-DF2": 106.7, "r²SCAN-D4": 103.3, "r²SCAN+rVV10": 113.6, "PBE0-D4": 97.1}, {"member": "In2(NMe2)4(Me)2 in P2_1/c, hypothetical, packed as its analogue in COD 4320545", "note": "In is larger than Ga, and has few and small ligands here, so the real compound may well form bridges, and be far less volatile.", "rev-vdW-DF2": 113.5, "r²SCAN-D4": 107.9, "r²SCAN+rVV10": 122.4, "PBE0-D4": 99.5}], "agreement": {"margin": 2.0, "all methods": {"on_each_member's_sign": {"agree": 3, "disagree": 0}, "on_each_pair's_order": {"agree": 2, "disagree": 0, "too_close_to_tell": 1}}, "r²SCAN-D4 against rev-vdW-DF2": {"on_each_member's_sign": {"agree": 3, "disagree": 0}, "on_each_pair's_order": {"agree": 2, "disagree": 0, "too_close_to_tell": 1}, "mean_difference": -6.2, "mean_absolute_difference_as_percent_of_the_mean_size": 5.7, "mean_absolute_difference_in_changes_between_members_as_percent_of_their_mean_size": 87.3}, "r²SCAN+rVV10 against rev-vdW-DF2": {"on_each_member's_sign": {"agree": 3, "disagree": 0}, "on_each_pair's_order": {"agree": 2, "disagree": 0, "too_close_to_tell": 1}, "mean_difference": 6.4, "mean_absolute_difference_as_percent_of_the_mean_size": 5.9, "mean_absolute_difference_in_changes_between_members_as_percent_of_their_mean_size": 77.5}, "PBE0-D4 against rev-vdW-DF2": {"on_each_member's_sign": {"agree": 3, "disagree": 0}, "on_each_pair's_order": {"agree": 2, "disagree": 0, "too_close_to_tell": 1}, "mean_difference": -13.7, "mean_absolute_difference_as_percent_of_the_mean_size": 12.6, "mean_absolute_difference_in_changes_between_members_as_percent_of_their_mean_size": 109.9}}}, {"quantity": "the temperature at which the crystal's vapour pressure is 133 Pa, in K", "methods_and_checks": ["Plane-wave PAW DFT in VASP 6.6.1, at 520 eV, without spin–orbit coupling. rev-vdW-DF2 relaxed the crystal, with its cell and in its starting symmetry unless a mode at Γ proved clearly unstable, and the free molecule. r²SCAN-D4, r²SCAN+rVV10 and, in all but the dearest crystals, PBE0-D4 are single points on those structures. The compound is taken to stay this crystal and to evaporate whole: melting, other crystal forms, the loss of a ligand and decomposition weren't calculated, so a value doesn't show that it can be sublimed. Every method shares rev-vdW-DF2's harmonic vibrations. The crystal has no thermal expansion or disorder, which overstates the entropy of sublimation and the pressure. The gas is ideal, with one conformer and any mirror image. Above its melting point the real pressure is the liquid's, which is lower. In a check against measurements, rev-vdW-DF2 met our marks for enthalpies and temperatures, but missed our mark for changes between like compounds. They're mostly halides, carbonyls, cyclopentadienyls and β-diketonates, with no amide or alkoxide. Some vibrations, single points and gases' shapes were redone after its first scores. On 69 measured crystals the enthalpy's mean error was 13% in rev-vdW-DF2, 13% in r²SCAN-D4, 19% in r²SCAN+rVV10 and 11% in PBE0-D4, with biases of +8%, +3%, +17% and +3%. Part of that is the measurements', as two of one compound differ by 13% on average, in the 39 that have several. In rev-vdW-DF2 the change between 92 like pairs was off by 14 kJ/mol (81% of its mean size), with the right sign in 40 of the 53 changes of 10 kJ/mol or more. On 29, the kelvins at which a measured pressure is reached were off by 8%, 12%, 8% and 12%, in that order of methods, and the pressures by a mean 1.0, 1.6, 1.0 and 1.7 powers of ten. For the 16 metal-organics, hypothetical packings included, log10 of the calculated pressure over the measured one averaged +1.2, +1.9, +0.1 and +2.4, and 9 M(acac)3's entropies of sublimation were 12 to 20% too high, which r²SCAN+rVV10's high enthalpies offset. Hypothetical packings were off by 24% in 25 enthalpies and 15% in 6 temperatures, in rev-vdW-DF2. The worst temperature, ZrBr4's, was off by -44%."], "members": [{"member": "Al2(NMe2)4(Me)2 in P2_1/c, hypothetical, packed as its analogue in COD 4320545", "rev-vdW-DF2": 384.0, "r²SCAN-D4": 347.0, "r²SCAN+rVV10": 396.0, "PBE0-D4": 319.0}, {"member": "Ga2(NMe2)4(Me)2 in P2_1/c, COD 4320545", "rev-vdW-DF2": 357.0, "r²SCAN-D4": 345.0, "r²SCAN+rVV10": 381.0, "PBE0-D4": 324.0}], "agreement": {"margin": 5.0, "all methods": {"on_each_member's_sign": {"agree": 2, "disagree": 0}, "on_each_pair's_order": {"agree": 0, "disagree": 0, "too_close_to_tell": 1}}, "r²SCAN-D4 against rev-vdW-DF2": {"on_each_member's_sign": {"agree": 2, "disagree": 0}, "on_each_pair's_order": {"agree": 0, "disagree": 0, "too_close_to_tell": 1}, "mean_difference": -24.5, "mean_absolute_difference_as_percent_of_the_mean_size": 6.6, "mean_absolute_difference_in_changes_between_members_as_percent_of_their_mean_size": 92.6}, "r²SCAN+rVV10 against rev-vdW-DF2": {"on_each_member's_sign": {"agree": 2, "disagree": 0}, "on_each_pair's_order": {"agree": 1, "disagree": 0}, "mean_difference": 18.0, "mean_absolute_difference_as_percent_of_the_mean_size": 4.9, "mean_absolute_difference_in_changes_between_members_as_percent_of_their_mean_size": 44.4}, "PBE0-D4 against rev-vdW-DF2": {"on_each_member's_sign": {"agree": 2, "disagree": 0}, "on_each_pair's_order": {"agree": 0, "disagree": 0, "too_close_to_tell": 1}, "mean_difference": -49.0, "mean_absolute_difference_as_percent_of_the_mean_size": 13.2, "mean_absolute_difference_in_changes_between_members_as_percent_of_their_mean_size": 118.5}}}]}